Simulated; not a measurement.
{"formula": "ScRhPdBi", "space_group": "F-43m", "property": "Bader charges", "method": {"name": "r²SCAN, with Bader's analysis of the density", "program": "our DFT code", "known_error": "In our tests on over 100 crystals, our DFT code's and VASP's mean charges of an element differed by 0.01 e in the median, and by about 0.3 e at most, in perchlorates, where our DFT code's match a calculation with all the electrons."}, "notes": ["A Bader charge is not an oxidation state: in a salt it's usually smaller, and in an alloy it also counts how the atoms share the space.", "Our own script averages the atoms' charges, and gives any maximum of the density on a bond between two like atoms of a non-metal or metalloid to those atoms.", "Electrons between the atoms, as in an electride, count as an atom's unless the density has a maximum there.", "The values leave out spin–orbit coupling."], "values": {"mean_charges_e": {"Sc": 1.59, "Rh": -0.98, "Pd": -0.7, "Bi": 0.08}, "mean_basin_volumes_Å3": {"Sc": 10.8, "Rh": 20.8, "Pd": 19.3, "Bi": 21.7}}, "structure": {"cell": {"a": 6.621}, "sites": [["Sc", "4a", 0, 0, 0], ["Rh", "4c", 0.25, 0.25, 0.25], ["Pd", "4d", 0.75, 0.75, 0.75], ["Bi", "4b", 0.5, 0.5, 0.5]], "relaxed_in": "r²SCAN", "starting_structure": "a calculated one from the Alexandria database"}, "ground_state": {"method": "r²SCAN", "program": "our DFT code", "energy_above_hull_meV_per_atom": 141, "magnetic_order": "none"}, "run_times": {"this_property": ["Our DFT code, r²SCAN single point with Bader charges (4 atoms, 14×14×14 k-mesh): 21 s on 4 vCPUs (Intel Xeon)."]}}